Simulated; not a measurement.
{"formula": "Rb5AgP2", "space_group": "P6_3/mmc", "property": "spin–orbit splittings at the band edges", "method": {"name": "r²SCAN with spin–orbit coupling", "program": "dft", "known_error": "In our tests on 11 semiconductors with no atom heavier than tellurium, r²SCAN's split-off energies were typically 5% under the measured ones (in Carrier and Wei, arXiv:cond-mat/0403409), while its gaps are usually too narrow, and its spin splittings have had only one test against measurement (Sakano et al., arXiv:1205.3005)."}, "notes": ["The bands, and so the gap, were made self-consistent with spin–orbit coupling, with no atom moved.", "The crystal has an inversion, which with time reversal keeps every level twofold, so no band's spins are split."], "caution": "The crystal's structure or ground state is in some doubt; see the notes after the results.", "structure": {"cell": {"a": 5.875, "c": 19.234}, "sites": [["Rb", "2c", "1/3", "2/3", 0.25], ["Rb", "4e", 0, 0, 0.1448], ["Rb", "4f", "1/3", "2/3", 0.0499], ["Ag", "2d", "1/3", "2/3", 0.75], ["P", "4f", "1/3", "2/3", 0.6244]], "relaxed_in": "r²SCAN+rVV10", "starting_structure": "a calculated one, made by putting other elements into a structure from the Materials Project or the Crystallography Open Database and relaxing it with the learned potential PET-OMat"}, "values": {"r²SCAN_gap_without_the_coupling_eV": 0.55, "r²SCAN_gap_with_the_coupling_eV": 0.55, "valence_top_at": "M", "conduction_bottom_at": "Γ", "valence_spin_splitting_meV": 0, "valence_spin_splitting_coefficient_α_eV_Å": 0, "conduction_spin_splitting_meV": 0, "conduction_spin_splitting_coefficient_α_eV_Å": 0}, "ground_state": {"method": "r²SCAN+rVV10", "program": "dft", "energy_above_hull_meV_per_atom": 0, "magnetic_order": "none"}, "notes_on_the_results": {"notes": ["Without the coupling, neither edge is a threefold level that lies clear of the other bands, so no split-off energy is given.", "The remaining notes are on the crystal's structure and ground state.", "In r²SCAN+rVV10, a gap as narrow as this crystal's is often half the real one, or less."]}, "run_times": {"this_property": ["r²SCAN single point, 2 runs (16 atoms): 17 s (32 k-points) and 22 s (98 k-points) on 4 vCPUs (Intel Xeon).", "r²SCAN single point with band energies (16 atoms, 54 k-points, bands at 45 k-points): 10 s on 16 vCPUs (Intel Xeon).", "r²SCAN single point with band energies, 2 runs (16 atoms, 54 k-points): 17 s (bands at 10 k-points) and 28 s (bands at 18 k-points) on 4 vCPUs (Intel Xeon).", "r²SCAN+SOC single point with band energies (16 atoms, 50 k-points, with a search for the band edges over many further k-points): 12 s on 16 vCPUs (AMD EPYC).", "Together these used 11 vCPU-minutes."]}}